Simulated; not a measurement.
{"formula": "TmPdAs", "space_group": "Pnma", "property": "electric field gradients and quadrupole couplings", "method": {"name": "r²SCAN", "program": "our DFT code", "known_error": "In our tests on 74 crystals, 83 quadrupole couplings of various elements lay typically 10% from the measured ones, and within 25% four times in five, though small ones can be far off."}, "notes": ["The gradients are for atoms at rest. Vzz is the tensor's principal value of largest size. A coupling is the size of eQVzz/h, for the isotope's tabulated quadrupole moment Q (Stone, IAEA, INDC(NDS)-0833, 2021).", "In our tests on five metals of lanthanides with 4f in the core, each relaxed in both codes, our DFT code's and VASP's gradients at atoms other than the lanthanide and Pt differed by up to a quarter, and small ones and their asymmetries by more.", "Any hyperfine field from the 4f moments of Tm is left out.", "The remaining notes are on the crystal's structure and ground state.", "Tm is calculated as trivalent, with its 4f electrons held in the core, so their moment and levels are left out. Its PAW file is pslibrary's, regenerated with an added f projector that was set by agreement with VASP."], "caution": "Some of these results are doubtful; see the notes after them.", "structure": {"cell": {"a": 6.972, "b": 4.054, "c": 7.869}, "sites": [["Tm", "4c", 0.035, 0.25, 0.1924], ["Pd", "4c", 0.1399, 0.25, 0.5634], ["As", "4c", 0.2426, 0.25, 0.8791]], "relaxed_in": "r²SCAN", "starting_structure": "a calculated one from the Materials Project"}, "values": {"sites": {"Tm": {"Vzz_1e21_V_per_m2": null}, "Pd": {"Vzz_1e21_V_per_m2": null}, "As": {"Vzz_1e21_V_per_m2": 11.3, "asymmetry": 0.27, "Vzz_axis": "at 19° to its shortest bond (to Pd)", "isotope": "75As", "quadrupole_coupling_size_MHz": 85.0, "highest_NQR_line_MHz": 43.0}}}, "ground_state": {"method": "r²SCAN", "program": "our DFT code", "energy_above_hull_meV_per_atom": 8, "magnetic_order_without_4f_moments": "none"}, "notes_on_the_results": {"notes": ["In 10²¹ V/m², Vzz comes out as +4.06 (asymmetry 0.90) at Tm. That isn't given as a value, since the 4f electrons are frozen as a round shell, which leaves out their own gradient.", "In 10²¹ V/m², Vzz comes out as +0.87 (asymmetry 0.99) at Pd. That isn't given as a value, since it's what is left of large parts that cancel, on which our codes have disagreed.", "By Löwdin's projections, As's p orbital along the axis of Vzz holds 1.24 electrons, and the two across it 1.34 each on average. These counts move charge from anions to cations, so they compare only between sites with like neighbours, and to about 0.03 electron. In our tests an imbalance of under 0.2 electron followed the gradient poorly.", "Where the asymmetry is near 1, Vzz's sign and axis say little.", "The remaining notes are on the crystal's structure and ground state.", "Learned potentials relaxed some other structures of this formula and put them higher, and DFT didn't calculate them, so one may still be lower.", "The ground state's bands, in r²SCAN, touch or overlap only slightly, and that functional can close a real gap."]}, "run_times": {"this_property": ["Our DFT code, r²SCAN single point with electric field gradients, 2 runs (12 atoms): 13 s (400 k-points) and 24 s (840 k-points) on 16 vCPUs (AMD EPYC).", "Our DFT code, r²SCAN single point (12 atoms, 400 k-points): 18 s on 16 vCPUs (AMD EPYC).", "Together these used 15 vCPU-minutes."]}}